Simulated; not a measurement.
{"formula": "MnV(PO4)2", "space_group": "P1", "property": "relaxed structure and formation energy", "method": {"name": "r²SCAN+U (U = 1.7 eV on Mn and 1 eV on V)", "program": "dft", "known_error": "On oxides and halides with a U in our tests, it missed measured formation enthalpies by 0.03 eV per atom and volumes by 1% on average. Its competing phases and elements may have used one too. Put on one zero, their energies agreed within 0.13 meV per atom in nine of ten, but about one magnetic run in fifty ended in another state."}, "notes": ["A learned potential took the relaxation's first steps, and DFT finished it. No distortion of lower symmetry was looked for, except any that an order of spins or orbitals brings, so the crystal may be unstable against one.", "The hull is built from a list of measured and predicted phases of these elements, in the same method. Most of those were relaxed by a learned potential and then loosely by DFT, which in a few left the potential's cell as it was.", "The energies of the metals with a U, and of O₂, F₂ and Cl₂, each have a shift that is fitted to measured formation enthalpies.", "A label such as Mn1 counts that element's sites, in the structure's order.", "The formation energy is relative to Mn's fitted energy, V's fitted energy, black P (measured enthalpies usually start from red P or else from white P, which lies higher) and O₂'s fitted energy.", "Its gap is called direct or indirect in the zone of the magnetic cell, which is twice as large as the crystal's primitive cell and folds its bands.", "In our tests on oxides, the gap in r²SCAN with a U missed measured ones by 0.5 eV on average, and was about as often too wide as too narrow.", "r²SCAN+U can choose the wrong magnetic order, or give one to a crystal that really has none.", "With a U, an order of the d orbitals can distort a crystal far more than it really does."], "caution": "Some of these results are doubtful; see the notes after them.", "values": {"formation_energy_eV_per_atom": -2.456, "energy_above_hull_meV_per_atom": 17, "band_gap_eV": 0.52, "gap_is_direct": true, "least_direct_gap_eV": 0.52, "density_g_per_cm3": 3.36, "volume_Å3_per_atom": 12.18, "magnetic_order": "antiferromagnetic", "kind_of_order_is_decided_in_this_method": false, "net_moment_μB_per_formula_unit": 0.0, "dimensions_of_bonding": 3, "is_polar": true, "nearest_neighbours_Å": {"P–O": 1.49, "V–O": 1.81, "Mn–O": 1.88}, "neighbours": {"Mn1": "6 O at 1.88 to 2.24 Å [MnO₆ octahedron, uneven bonds, angles 78 to 99°]", "Mn2": "6 O at 2.13 to 2.24 Å", "Mn3": "6 O at 2.20 to 2.33 Å", "V1": "6 O at 1.93 to 2.09 Å [VO₆ octahedron, angles 80 to 97°]", "V2 and V3": "6 O at 1.81 to 2.02 Å [VO₆ octahedron, uneven bonds, angles 80 to 98°]", "P1, P2, P3, P4, P5 and P6": "4 O at 1.49 to 1.56 Å", "O1, O4, O8, O9, O12, O13, O16, O17 and O21": "1 P at 1.50 to 1.55 Å and 1 V at 1.81 to 1.99 Å (P–O–V 151 to 156°)", "O2, O6, O10, O11, O14, O15, O18, O19 and O23": "1 P at 1.53 to 1.56 Å, 1 V at 1.96 to 2.09 Å and 1 Mn at 2.17 to 2.33 Å", "O3 and O7": "1 P at 1.54 to 1.55 Å and 2 Mn (1 at 1.96 to 1.99 and 1 at 2.23 to 2.24 Å)", "O5, O20 and O24": "1 P at 1.49 to 1.52 Å and 1 Mn at 1.88 to 2.03 Å (P–O–Mn 151 to 152°)", "O22": "1 P at 1.51 Å and 2 Mn at 2.13 and 2.24 Å"}, "shortest_distances_of_other_pairs_Å": {"Mn–V": 2.94, "Mn–Mn": 2.98}, "lowest_mixture_of_other_formulas": [{"formula": "Mn(VO)2(PO4)2", "space_group": "P2_1/c", "share_of_atoms": 0.417, "formation_energy_eV_per_atom": -2.49, "structure_is_by_analogy": true}, {"formula": "Mn2P2O7", "space_group": "C2/m", "share_of_atoms": 0.306, "formation_energy_eV_per_atom": -2.459}, {"formula": "VP2O7", "space_group": "P-1", "share_of_atoms": 0.278, "formation_energy_eV_per_atom": -2.462, "structure_is_from": "Alexandria"}], "energy_above_that_mixture_meV_per_atom": 17}, "structure": {"cell": {"a": 8.428, "b": 8.505, "c": 8.506, "alpha": 119.11, "beta": 119.5, "gamma": 90.43}, "sites": [["Mn", "1a", 0, 0, 0], ["Mn", "1a", 0.1381, 0.8585, 0.709], ["Mn", "1a", 0.6389, 0.3547, 0.7112], ["V", "1a", 0.2806, 0.7132, 0.4281], ["V", "1a", 0.493, 0.498, 0.0001], ["V", "1a", 0.7826, 0.2096, 0.4199], ["P", "1a", 0.0924, 0.3145, 0.9199], ["P", "1a", 0.1843, 0.3988, 0.5073], ["P", "1a", 0.3864, 0.8953, 0.209], ["P", "1a", 0.6006, 0.1046, 0.9203], ["P", "1a", 0.6793, 0.6002, 0.4946], ["P", "1a", 0.8859, 0.8143, 0.2068], ["O", "1a", 0.0185, 0.3508, 0.5254], ["O", "1a", 0.0515, 0.8054, 0.3903], ["O", "1a", 0.0855, 0.1218, 0.8971], ["O", "1a", 0.1239, 0.4747, 0.1281], ["O", "1a", 0.1614, 0.2448, 0.3032], ["O", "1a", 0.1896, 0.5917, 0.5348], ["O", "1a", 0.2214, 0.9062, 0.0259], ["O", "1a", 0.2526, 0.3512, 0.8913], ["O", "1a", 0.3326, 0.8682, 0.3409], ["O", "1a", 0.3798, 0.4274, 0.7011], ["O", "1a", 0.4069, 0.9432, 0.7503], ["O", "1a", 0.4499, 0.7336, 0.0938], ["O", "1a", 0.5211, 0.6605, 0.5206], ["O", "1a", 0.5518, 0.0889, 0.3758], ["O", "1a", 0.5783, 0.2707, 0.8893], ["O", "1a", 0.6255, 0.5278, 0.2626], ["O", "1a", 0.6459, 0.1709, 0.1458], ["O", "1a", 0.6981, 0.4347, 0.5264], ["O", "1a", 0.7236, 0.6194, 0.0391], ["O", "1a", 0.7608, 0.0488, 0.8953], ["O", "1a", 0.8204, 0.9732, 0.3227], ["O", "1a", 0.8717, 0.7573, 0.6534], ["O", "1a", 0.8951, 0.2849, 0.7273], ["O", "1a", 0.9398, 0.8454, 0.076]], "relaxed_in": "r²SCAN+U (U = 1.7 eV on Mn and 1 eV on V)", "before_relaxation": {"source": "a calculated one from the Materials Project", "space_group": "R3", "cell": {"a": 8.668, "c": 21.111}, "sites": [["Mn", "3a", 0, 0, 0], ["Mn", "3a", 0, 0, 0.1427], ["Mn", "3a", 0, 0, 0.4986], ["V", "3a", 0, 0, 0.3524], ["V", "3a", 0, 0, 0.6427], ["V", "3a", 0, 0, 0.8543], ["P", "9b", 0.0382, 0.3707, 0.9141], ["P", "9b", 0.0447, 0.6701, 0.4136], ["O", "9b", 0.0057, 0.2099, 0.1865], ["O", "9b", 0.0169, 0.1805, 0.9197], ["O", "9b", 0.0256, 0.8404, 0.4186], ["O", "9b", 0.1443, 0.4721, 0.9746], ["O", "9b", 0.1443, 0.6704, 0.4749], ["O", "9b", 0.1548, 0.6839, 0.3544], ["O", "9b", 0.1628, 0.692, 0.7387], ["O", "9b", 0.1653, 0.4881, 0.2469]]}}, "notes_on_the_results": {"notes": ["The crystal's relaxation began in space group R3 with 36 atoms in the primitive cell, and didn't keep that symmetry.", "Through its 6 O, Mn1 shares a face with 1 Mn, and corners with 6 P. Through its 6 O, Mn2 shares faces with 1 Mn and 1 V, and corners with 6 P. Through its 6 O, Mn3 shares faces with 2 V, and corners with 6 P. Through its 6 O, each V shares a face with 1 Mn, and corners with 6 P. Through its 4 O, each P shares corners with 3 Mn and 3 V.", "No other structure of this formula was found to lie lower.", "The magnetic order is undecided, since the lowest states are too close to rank with confidence.", "Occupations of the d shells' natural orbitals, out of 1 for each spin, with U = 1.7 eV on Mn and 1 eV on V: Mn2, majority 1.00 × 2, 0.99 × 3 and minority 0.08, 0.07, 0.02 × 3; Mn1, majority 0.99 × 3, 0.98, 0.39 and minority 0.22, 0.14, 0.08, 0.07, 0.06; Mn3, majority 1.00 × 2, 0.99 × 3 and minority 0.08, 0.06, 0.02 × 2, 0.01; V3, majority 0.98, 0.31, 0.29, 0.24, 0.23 and minority 0.28, 0.27, 0.18 × 2, 0.11. Other sites are left out.", "The electrons with a U may settle in several states, and this is the lowest that a search found in this cell. The orbitals with a U have less symmetry than the starting structure, and the atoms were free to follow."]}, "run_times": {"relaxation_and_ground_state": ["The learned potential PET-OMat, first guess at the structure, which DFT may not use (36 atoms): 10 s on 4 vCPUs (Intel Xeon).", "r²SCAN+U single point (36 atoms, 3×3×3 k-mesh, spin-polarised): 1.9 min on 4 vCPUs (Intel Xeon 6975P-C).", "r²SCAN+U search for the lowest filling of the orbitals, 2 runs (36 atoms, spin-polarised, light settings): 9.1 min (8 k-points) and 21 min (9 k-points) on 4 vCPUs.", "r²SCAN+U search for the lowest filling of the orbitals (72 atoms, 4 k-points, spin-polarised, light settings): 71 s on 16 vCPUs (AMD EPYC).", "r²SCAN+U single point, 3 runs (36 atoms, 3×3×3 k-mesh, spin-polarised): 85 s to 6.9 min each on 4 vCPUs, summing to 11 min.", "r²SCAN+U single point, 73 runs (spin-polarised): from 30 s (72 atoms, 8 k-points, light settings) to 7.5 min (72 atoms, 72 k-points) on 16 vCPUs, summing to 2.0 h.", "r²SCAN+U single point (36 atoms, 144 k-points, spin-polarised): 10 s on one H100 GPU.", "r²SCAN+U relaxation, 2 runs (36 atoms, spin-polarised): 30 s (98 k-points, 14 steps) and 32 s (48 k-points, 19 steps) on one H100 GPU.", "r²SCAN+U relaxation, 3 runs (spin-polarised): from 3.5 min (36 atoms, 48 k-points, 14 steps) to 4.4 min (36 atoms, 48 k-points, 9 steps) on 16 vCPUs, summing to 12 min.", "r²SCAN+U single point with band energies, 2 runs (72 atoms, 72 k-points, spin-polarised): 8.4 min (bands at 76 k-points) and 11 min (bands at 115 k-points) on 16 vCPUs (AMD EPYC).", "Together these used 43 vCPU-hours and 71 s of an H100."]}}